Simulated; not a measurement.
{"formula": "Ag2ZrF7", "space_group": "C2/c", "property": "electronic permittivity and Born charges", "method": {"name": "HSE06 perturbation theory, with the ions held, on the structure from r²SCAN, in its magnetic order", "program": "dft", "known_error": "In our tests of HSE06 on 15 magnetic insulators, beside four in which it gave no value or didn't finish, the electronic permittivity was typically 6% from the measured one, and no crystal's mean error was much over 10%, except in two compounds of Eu, whose values were 20 and 51% too high, but no tested crystal had a moment on a 4d or 5d metal."}, "notes": ["The indices and the reflectance, at normal incidence, hold well below the gap and above the vibrations, and the polarisability is by Clausius and Mossotti's relation. A single permittivity is a mean over directions, and the single index and the reflectance follow from the mean electronic permittivity. The principal indices are listed lowest first, and the birefringence is their spread.", "Tensors have x along a and y in the plane of a and b, and a Born tensor is that of the atom at its site's listed position, with a row for each direction of the field. An element's sites are numbered in the structure's order.", "The structure's stability wasn't tested in HSE06.", "The remaining notes are on the crystal's structure and ground state.", "r²SCAN can choose the wrong magnetic order, or give one to a crystal that really has none."], "caution": "Some of these results are doubtful; see the notes after them.", "values": {"electronic_permittivity": 5.51, "refractive_index": 2.35, "principal_refractive_indices": [1.667, 1.804, 3.241], "birefringence": 1.574, "reflectance_below_the_gap": 0.162, "electronic_polarisability_Å3_per_formula_unit": 17.2, "electronic_permittivity_tensor": [[10.5, 0, -0.63], [0, 3.25, 0], [-0.63, 0, 2.83]], "born_charges_e": [{"site": "Ag", "mean": 1.51, "tensor": [[0.87, -0.23, -0.03], [0.2, 2.08, 0.01], [0, 0.04, 1.58]]}, {"site": "Zr", "mean": 5.11, "tensor": [[5.35, 0, -0.41], [0, 4.93, 0], [-0.26, 0, 5.05]]}, {"site": "F1", "mean": 0.71, "tensor": [[4.02, 0, -0.01], [0, -1.27, 0], [-0.33, 0, -0.62]]}, {"site": "F2", "mean": -1.34, "tensor": [[-1.19, -0.67, 0.72], [0.1, -1.08, 0.23], [0.35, 0.31, -1.74]]}, {"site": "F3", "mean": -1.1, "tensor": [[-0.43, -1.1, -0.03], [0.44, -1.61, 0.38], [-0.14, 0.52, -1.27]]}, {"site": "F4", "mean": -1.98, "tensor": [[-3.94, -1.67, -0.44], [0.1, -1.21, -0.02], [0.09, 0.11, -0.79]]}]}, "structure": {"cell": {"a": 11.917, "b": 6.282, "c": 7.421, "beta": 120.16}, "sites": [["Ag", "8f", 0.1642, -0.004, 0.228], ["Zr", "4e", 0, 0.5062, 0.25], ["F", "4e", 0, 0.8852, 0.25], ["F", "8f", 0.076, 0.3576, 0.0548], ["F", "8f", 0.1218, 0.2631, 0.4207], ["F", "8f", 0.1845, 0.3681, 0.8259]], "relaxed_in": "r²SCAN", "starting_structure": "a calculated one from the Alexandria database"}, "ground_state": {"method": "r²SCAN", "program": "dft", "energy_above_hull_meV_per_atom": 16, "magnetic_order": "ferromagnetic", "kind_of_order_is_decided_in_this_method": false}, "notes_on_the_results": {"notes": ["For one entry of the Born tensor of the site F1, r²SCAN gives 1.67 e and HSE06 gives 4.02 e. So large a difference is rare in our runs, and either calculation's Born charges may be far off, as may any figure that rests on them.", "Where the gap without exact exchange is narrow or closed, as it is here, HSE06's electronic permittivity can be far off.", "The remaining notes are on the crystal's structure and ground state.", "The magnetic order is undecided, since the lowest states are too close to rank with confidence.", "The gap depends on the order: in r²SCAN and on the same k-points, another state, with opposed spins and no net moment, has a gap that is 0.12 eV wider.", "Without a U, the gap in r²SCAN of a compound with moments on an open d shell can be several times too narrow."]}, "run_times": {"this_property": ["HSE06 single point (20 atoms, 36 k-points, spin-polarised): 53 s on 16 vCPUs (Intel Xeon).", "HSE06 DFPT permittivity and Born charges with their ground state (20 atoms, 36 k-points, further k-points of its own for the field's response, spin-polarised): 13 min on 32 vCPUs (AMD EPYC).", "Together these used 7.0 vCPU-hours."]}}